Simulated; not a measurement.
{"formula": "Ba3CaNp2O9", "space_group": "C2/m", "property": "relaxed structure and formation energy", "method": {"name": "r²SCAN", "program": "dft", "known_error": "On compounds of Pa to Cm in our tests, with or without rVV10, it missed over 50 measured formation enthalpies by 0.07 to 0.08 eV per atom and 147 volumes by 2.2% on average."}, "notes": ["A learned potential took the relaxation's first steps, and DFT finished it. No distortion of lower symmetry was looked for, except any that an order of spins or orbitals brings, so the crystal may be unstable against one.", "The values with spin–orbit coupling rest on a further run, with no atom moved and the spins started along c. All the others leave it out. With Pa to Cm we haven't tested the coupling's effect on the formation energy against measurement, and it can differ much between functionals and between programs.", "The hull is built from a list of measured and predicted phases of these elements, in the same method. Most of those were relaxed by a learned potential and then loosely by DFT, which in a few left the potential's cell as it was.", "In our tests the cohesive energies of Th to Cm missed by up to 1 eV per atom.", "A label such as Ba1 counts that element's sites, in the structure's order.", "The formation energy is relative to bcc Ba, fcc Ca, α-Np and O₂ molecules.", "Our list of phases has no other structure of this formula, so none was compared.", "A partly filled 5f shell has several states in r²SCAN, and a calculation can end in one that is up to 0.1 eV per atom above the lowest, with another gap and another ranking of the magnetic orders. An order of the 5f electrons can distort a crystal far more here than it really does: in our tests it strained a cubic one by 3.5%.", "The moments on neptunium are the spins alone, without the orbital moment, which opposes the spin and is usually as large or larger. The real moments on neptunium, and their order, may be quite different, or they may vanish.", "Neptunium has no stable isotope, so this crystal is radioactive.", "With spin–orbit coupling a gap in r²SCAN is usually too narrow, so it needn't be nearer the real one than the gap without.", "r²SCAN can choose the wrong magnetic order, or give one to a crystal that really has none."], "values": {"formation_energy_eV_per_atom": -3.305, "energy_above_hull_meV_per_atom": 45, "cohesive_energy_eV_per_atom": 6.14, "band_gap_eV": 1.02, "gap_is_direct": false, "least_direct_gap_eV": 1.09, "density_g_per_cm3": 7.14, "volume_Å3_per_atom": 16.58, "magnetic_order": "antiferromagnetic", "kind_of_order_is_decided_in_this_method": true, "net_moment_μB_per_formula_unit": 0.0, "formation_energy_with_spin_orbit_eV_per_atom": -3.329, "band_gap_with_spin_orbit_eV": 0.79, "dimensions_of_bonding": 3, "is_polar": false, "nearest_neighbours_Å": {"Np–O": 2.08, "Ca–O": 2.28, "Ba–O": 2.89}, "neighbours": {"Ba1 and Ba2": "12 O at 2.89 to 3.29 Å [BaO₁₂ cuboctahedron]", "Ca": "6 O (4 at 2.28 and 2 at 2.31 Å) [CaO₆ octahedron]", "Np": "6 O (3 at 2.08, 1 at 2.17 and 2 at 2.20 Å) [NpO₆ octahedron, angles 86 to 92°]", "O1 and O2": "2 Np at 2.17 to 2.20 Å (180° apart) and 4 Ba at 3.07 to 3.18 Å", "O3 and O4": "1 Np at 2.08 Å, 1 Ca at 2.28 to 2.31 Å and 4 Ba at 2.89 to 3.29 Å"}, "shortest_distances_of_other_pairs_Å": {"Ba–Np": 3.67, "Ba–Ca": 3.71}, "lowest_mixture_of_other_formulas": [{"formula": "Ba2CaNpO6", "space_group": "P2_1/c", "share_of_atoms": 0.667, "formation_energy_eV_per_atom": -3.308, "structure_is_by_analogy": true}, {"formula": "BaNpO3", "space_group": "Pnma", "share_of_atoms": 0.333, "formation_energy_eV_per_atom": -3.433, "structure_is_by_analogy": true}], "energy_above_that_mixture_meV_per_atom": 45}, "structure": {"cell": {"a": 10.715, "b": 6.147, "c": 7.555, "beta": 90.15}, "sites": [["Ba", "2a", 0, 0, 0], ["Ba", "4i", 0.3396, 0, 0.3459], ["Ca", "2c", 0, 0, 0.5], ["Np", "4i", 0.3357, 0, 0.8314], ["O", "2b", 0, 0.5, 0], ["O", "4e", 0.25, 0.25, 0], ["O", "4i", 0.1848, 0, 0.6584], ["O", "8j", 0.0728, 0.264, 0.3161]], "relaxed_in": "r²SCAN", "before_relaxation": {"source": "a calculated one from the Alexandria database", "space_group": "P-3m1", "cell": {"a": 6.201, "c": 7.616}, "sites": [["Ba", "1a", 0, 0, 0], ["Ba", "2d", "1/3", "2/3", 0.3493], ["Ca", "1b", 0, 0, 0.5], ["Np", "2d", "1/3", "2/3", 0.834], ["O", "3e", 0.5, 0, 0], ["O", "6i", 0.1747, 0.8253, 0.6758]]}}, "notes_on_the_results": {"notes": ["The crystal's relaxation began in space group P-3m1 with 15 atoms in the primitive cell, and didn't keep that symmetry.", "Through its 12 O, Ba1 shares faces with 6 Ba, 2 Ca and 6 Np, and corners with 12 Ba. Through its 12 O, Ba2 shares faces with 6 Ba, 3 Ca and 5 Np, and corners with 12 Ba. Through its 6 O, Ca shares faces with 8 Ba, and corners with 6 Np. Through its 6 O, Np shares faces with 8 Ba, and corners with 3 Ca and 3 Np (Np–O–Np 180°).", "Against the structure on which the magnetic orders were first compared, the lowest one's relaxation shifts atoms by up to 0.17 Å.", "The band gap is indirect, from the zone-boundary point k = (1, 0, 0) to the zone-boundary point k = (0, 0, 0.5). The least direct gap lies at the zone-boundary point k = (1, 0, −0.5). r²SCAN puts the filled 5f levels of neptunium too high and the empty ones too low, so the real gap may be much wider than r²SCAN's, as it was by 1.5 to 2 eV in our tests of three dioxides. Here k is in the reciprocal axes of the conventional cell."]}, "run_times": {"relaxation_and_ground_state": ["The learned potential PET-OMat, first guess at the structure, which DFT may not use (15 atoms): 10 s on 4 vCPUs (AMD EPYC).", "r²SCAN single point, 10 runs (15 atoms): from 14 s (100 k-points, light settings) to 61 s (100 k-points, spin-polarised, light settings) on 4 vCPUs, summing to 5.4 min.", "r²SCAN single point, 25 runs (spin-polarised): from 7 s (30 atoms, 50 k-points, light settings) to 8.1 min (30 atoms, 72 k-points, light settings) on 16 vCPUs, summing to 34 min.", "r²SCAN relaxation, 3 runs (spin-polarised): from 35 s (15 atoms, 144 k-points, 6 steps) to 2.6 min (30 atoms, 45 k-points, 16 steps) on 16 vCPUs (AMD EPYC), summing to 5.0 min.", "r²SCAN single point with band energies, 2 runs (15 atoms, 144 k-points, spin-polarised): 74 s (bands at 36 k-points) and 91 s (bands at 91 k-points) on 16 vCPUs (Intel Xeon).", "r²SCAN single point with band energies (15 atoms, 36 k-points, bands at 12 k-points, spin-polarised): 44 s on 4 vCPUs (AMD EPYC).", "r²SCAN+SOC single point with band energies, 2 runs (15 atoms, 36 k-points): 4.8 min (bands at 12 k-points) and 13 min (with a search for the band edges over many further k-points) on 16 vCPUs (Intel Xeon).", "Together these used 16 vCPU-hours."]}}